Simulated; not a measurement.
{"formula": "SnGeSi2", "space_group": "I-42d", "property": "piezoelectric response", "method": {"name": "r²SCAN, from the Berry phases and stresses of strained cells, the Born charges and the vibrations at Γ, at 0 K", "program": "dft", "known_error": "In our tests of r²SCAN on three crystals like wurtzite, d₃₃ was 2 to 20% from the measured one, and a soft crystal's coefficients, or those whose electrons' and atoms' parts largely cancel, can be much further off."}, "notes": ["The coefficients are the independent ones of one domain, in Voigt's notation, with x along a and y in the plane of a and b. e is for a held strain, and d for a free crystal. Both change sign in the inverted crystal.", "The values leave out spin–orbit coupling."], "caution": "Some of these results are doubtful; see the notes after them.", "structure": {"cell": {"a": 5.788, "c": 11.509}, "sites": [["Sn", "4a", 0, 0, 0], ["Ge", "4b", 0, 0, 0.5], ["Si", "8d", 0.2765, 0.25, 0.125]], "relaxed_in": "r²SCAN", "starting_structure": "a calculated one from the Alexandria database"}, "values": {"largest_longitudinal_e_C_per_m2": 0.03, "largest_longitudinal_d_pC_per_N": 0.3, "largest_shear_d_pC_per_N": 0.6, "size_of_hydrostatic_d_pC_per_N": 0.0, "largest_longitudinal_g_mV_m_per_N": 2.1, "largest_thickness_coupling_k2_percent": 0.0, "largest_shear_thickness_coupling_k2_percent": 0.0, "largest_clamped_film_e31f_C_per_m2": 0.04, "largest_harvesting_figure_GPa": 0.01, "e_C_per_m2": {"e14": 0.04, "e36": 0.02}, "d_pC_per_N": {"d14": 0.6, "d36": 0.3}, "elastic_constants_GPa": {"C11": 124, "C12": 47.2, "C13": 47.6, "C33": 122, "C44": 62.9, "C66": 62.8}}, "ground_state": {"method": "r²SCAN", "program": "dft", "energy_above_hull_meV_per_atom": 99, "magnetic_order": "none"}, "notes_on_the_results": {"notes": ["The longitudinal e is largest in size along (x, y, z) = (0.58, 0.58, 0.58), at +0.03 C/m². Of that, −0.09 comes from the electrons with the atoms held, and +0.12 from the atoms' shifts.", "A plate's most nearly longitudinal thickness vibration has a coupling k² of under 0.1%, however the plate is cut. A shear thickness vibration's k² is under 0.1% in any cut.", "In a film that its substrate holds in the plane, the transverse coefficient e₃₁,f, which is the charge on its faces for a stretch in the plane, is up to 0.04 C/m² in size, with the film's normal along a. The harvesting figure e₃₁,f²/ε is under 0.1 GPa.", "In size, the largest longitudinal d is 0.3 pC/N, along (x, y, z) = (0.58, 0.58, 0.58). The largest voltage coefficient g of a plate with electrodes on its faces, which is d over the free crystal's permittivity, both along its normal, is 2.1 mV m/N, along (x, y, z) = (0.58, 0.58, 0.58). The largest shear coefficient of any cut is 0.6 pC/N in size, with the field along a, and the shear in the plane normal to the field. The crystal isn't polar, so an equal pressure on all sides gives no polarisation.", "No total e here reaches 0.1 C/m², and two programs' values can differ by 0.02 C/m², so e and the figures that follow from it are rough.", "The remaining notes are on the crystal's structure and ground state.", "At its size, the gap in r²SCAN is typically 20 to 40% too narrow, by our tests, and can be under half the real one."]}, "run_times": {"this_property": ["r²SCAN DFPT Γ-point phonons, permittivity and Born charges with their ground state (8 atoms, 147 k-points, 10×10×10 k-mesh for the density and further k-points of its own for the field's response): 1.7 min on 16 vCPUs (AMD EPYC).", "r²SCAN single point with Berry-phase polarisation, 3 runs (8 atoms, 8×8×8 k-mesh): 45 to 59 s each on 4 vCPUs (AMD EPYC), summing to 2.7 min.", "r²SCAN single point with Berry-phase polarisation, 2 runs (8 atoms, 8×8×8 k-mesh): 29 to 37 s each on 16 vCPUs (AMD EPYC).", "Together these used 56 vCPU-minutes."]}}